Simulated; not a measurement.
{"film": "amorphous In–Ga–Zn oxide (In:Ga:Zn = 10:1:1)", "defect": "two added H, from a split H₂", "method": "Plane-wave PAW DFT in VASP 6.6.1, with the potentials In_d, Ga_d_GW, Zn, O and H, at 450 eV, in a periodic amorphous cell of about 72 metal atoms, made self-consistent at the one k-point (¼, ¼, ¼). Each run begins with a rough one in PBEsol, which in a charged cell gives a BRMIX warning, as it starts from neutral atoms. Every run is a single point at a structure that r²SCAN relaxed in our DFT code, in a cell that a learned potential had quenched. A defect's structure is a minimum from a search about one site. It needn't be the lowest there, nor its charge the stable one. The cell has one defect for about 100 O, and a uniform background cancels any charge. Its O are matched to the perfect film's by the least movement, which also names any vacant site, and a distance from the defect is from the nearest of that site and its H. r²SCAN and LAK are meta-GGAs, and HSE06 is a screened hybrid. A quadrupole coupling, as NMR sees it, is C_Q = eQV_zz/h, where V_zz is the largest principal value in size of the electric field gradient at the nucleus, with the atoms at rest and no spin. η is that tensor's asymmetry, from 0 to 1, and near 1 the sign of C_Q means little. Q is 2.85783 for ²H, −25.58 for ¹⁷O, 772 for ¹¹⁵In, 107 for ⁷¹Ga and 122 for ⁶⁷Zn, in mb (Pyykkö, Mol. Phys. 116, 1328, 2018), the last good to 8%. The cores are frozen, so their polarisation is left out. The atoms described are any H, any hydroxyl's O, the nearest metal to any H on metal and, where electrons are trapped, the nearby metal or pair of metals whose spheres gain most s electrons in r²SCAN. Beside an H, those must also match the metals that hold the electrons in our DFT code. If that leaves no O or no metal, the most changed one is added, which is that within 4 Å whose 1s level the defect moves most, up or down. In, Ga and Zn count as bonded to O within 2.65, 2.35 and 2.5 Å, and to H within 2.45, 2.2 and 2.25, and H to O within 1.3.", "film's_making": "The film is modelled by 7 cubic, periodic and stoichiometric cells of 177 atoms, with no surface and no hydrogen of their own. A learned potential cooled each from a melt, at 30 K/ps from 1,900 to 700 K, at no pressure. Most compositions were cooled more slowly, but those like this one then tend to crystallise. 1 more of this film's cells was dropped for beginning to crystallise. r²SCAN relaxed the cells to zero pressure, though a cube keeps a shear stress of about 1 GPa, and aged them: it put a vacancy (neutral, and +2) or a proton at each O, or a hydride beside each metal atom, relaxed, undid that and relaxed again, and kept any form that was over 0.04 eV lower with no O–O or metal–metal bond. A wider search can still find lower ones. A sputtered or ALD film isn't made so, and its structure may differ.", "known_errors": "Against PySCF's r²SCAN with all electrons in 11 small molecules, the gradients at In, Ga and Zn were on average 10 to 12% too small with the usual potentials, and 2 to 4% with semicore ones, which free the next s and p shells. With either they were about 4% too small at O, and 3% too large at H. In four cells of amorphous InGaZnO₄, semicore potentials raised In's by 10%, Ga's by 9% and Zn's by 4%. No value here is corrected for that. In five defects' cells with the usual potentials, a cutoff of 600 eV or four k-points moved an element's in r²SCAN by under 1% on average. No larger cell was tried, and no second code has repeated a film.", "lab_check": "Against seven measured couplings of Zn, Ga and O in crystalline oxides and hydroxides, r²SCAN's median miss was 20%, which misses our bar of 15%, LAK's 20% and HSE06's 18%. r²SCAN's were 20 to 26% too small at three Ga, 43% at the one Zn, and up to 17% too large at three O. With semicore potentials, which we tried afterwards, its median miss was 18%. We found none at In or H, or in a film.", "series": "Quadrupole couplings: split H₂ molecules in amorphous In–Ga–Zn oxide (In:Ga:Zn = 10:1:1)", "cell": {"name": "cell 5, site 114", "atoms_with_no_defect": "In60 Ga6 Zn6 O105", "side_Å": 13.35, "film's_density_g/cm³": 6.57}, "charge": "0", "hydrogen_is": "one H on metal and a hydroxyl", "atoms_within_4_Å_of_the_defect_or_described_below,_by_their_numbers_in_this_cell,_xyz_in_Å": "H 177: 0.00 0.00 0.00; H 178: 1.48 1.58 -0.19; O 151: -0.50 -0.68 0.49; In 49: 2.75 1.02 -1.49; O 114: -0.36 0.37 -1.85; In 47: 1.04 2.72 1.41; In 54: -0.85 -1.68 -1.58; O 113: -0.14 3.64 -0.26; In 25: 0.71 -2.11 1.43; O 169: 2.99 1.59 1.99; In 57: -1.50 0.29 2.26; O 101: 3.07 -0.65 -0.25; O 155: -2.08 1.68 0.74; O 128: 1.94 2.40 -2.81; In 27: -1.56 2.05 -1.19; O 119: 1.00 -2.58 -0.85; O 117: 2.45 4.21 0.76; O 91: 0.25 1.27 2.68; Ga 60: 3.42 -0.14 1.44; O 173: 4.54 2.01 -0.83; In 7: 4.16 3.23 0.83; In 59: 0.87 4.29 -2.11; O 171: -0.62 -1.56 3.13; O 95: 2.36 -1.19 2.55; O 164: -3.39 0.23 -1.53; O 109: -3.01 -1.24 1.92; In 29: 0.12 1.24 -3.71; O 75: 2.94 -0.54 -2.98; O 118: -0.71 2.99 -2.96; O 175: -2.61 -2.65 -0.83", "nuclei": [{"nucleus": "²H of atom 177", "is": "a hydroxyl's H", "neighbours_(and_how_many_O_each_metal_has)": "nearest O at 0.975 and 1.92 Å; its O has In at 2.10 Å (6 O), In at 2.26 Å (6 O), In at 2.32 Å (5 O); H at 2.17 Å", "C_Q_MHz": {"r²SCAN": 0.262, "LAK": 0.262, "HSE06": 0.264}, "η": {"r²SCAN": 0.04, "LAK": 0.04, "HSE06": 0.04}}, {"nucleus": "²H of atom 178", "is": "an H on metal", "neighbours_(and_how_many_O_each_metal_has)": "In at 1.89 Å (4 O), In at 2.02 Å (5 O); nearest O at 2.63 and 2.65 Å; H at 2.17 Å", "C_Q_MHz": {"r²SCAN": 0.055, "LAK": 0.057, "HSE06": 0.057}, "η": {"r²SCAN": 0.12, "LAK": 0.12, "HSE06": 0.13}}, {"nucleus": "¹⁷O of atom 151", "is": "a hydroxyl's O", "neighbours_(and_how_many_O_each_metal_has)": "In at 2.10 Å (6 O), In at 2.26 Å (6 O), In at 2.32 Å (5 O); H at 0.975 Å", "from_the_defect_Å": 0.98, "in_the_perfect_film": "In at 2.02 Å (6 O), In at 2.10 Å (5 O), In at 2.11 Å (6 O)", "moved_from_there_Å": 0.14, "in_the_perfect_film_in_r²SCAN": {"C_Q_MHz": 5.03, "η": 0.09}, "C_Q_MHz": {"r²SCAN": -5.47, "LAK": -5.78, "HSE06": -5.43}, "η": {"r²SCAN": 0.12, "LAK": 0.14, "HSE06": 0.1}}, {"nucleus": "¹¹⁵In of atom 49", "is": "the nearest metal to an H on metal", "neighbours": "O at 2.08, 2.10, 2.16 and 2.17 Å; H at 1.89 Å; nearest metal Ga at 3.22 Å", "from_the_defect_Å": 1.89, "in_the_perfect_film": "O at 2.07, 2.08, 2.09, 2.11 and 2.28 Å; nearest metal In at 3.20 Å", "moved_from_there_Å": 0.84, "in_the_perfect_film_in_r²SCAN": {"C_Q_MHz": 267, "η": 0.02}, "C_Q_MHz": {"r²SCAN": 206, "LAK": 204, "HSE06": 216}, "η": {"r²SCAN": 0.94, "LAK": 0.92, "HSE06": 0.95}}], "other_atoms_within_4_Å": {"columns": "the atom (and its neighbours), its distance from the defect in Å, C_Q in MHz in the perfect film in r²SCAN, the same here in r²SCAN, LAK and HSE06, and η here in r²SCAN", "rows": ["O 114 (In3) 1.92 4.83 -4.04 -3.87 -4.23 0.93", "In 47 (5 O and 1 H, was 5 O) 2.02 258 211 209 -223 0.98", "In 54 (5 O) 2.46 234 195 192 207 0.96", "O 113 (In4) 2.63 2.81 2.67 2.55 2.79 0.53", "In 25 (6 O) 2.65 -312 -210 -208 -219 0.66", "O 169 (In3Ga, was In2Ga) 2.65 -2.93 2.98 2.86 3.12 0.86", "In 57 (6 O) 2.73 136 234 232 247 0.73", "O 101 (In2Ga) 2.74 5.05 4.87 4.44 5.12 0.52", "O 155 (In3) 2.77 4.57 4.95 4.52 5.28 0.06", "O 128 (In4) 2.78 1.99 2.03 1.91 2.12 0.59", "In 27 (6 O, was 5 O) 2.84 316 305 303 320 0.51", "O 119 (In4) 2.90 3.44 3.70 3.52 3.84 0.86", "O 117 (In3) 2.96 3.73 3.64 3.38 3.83 0.57", "O 91 (In3) 2.97 5.57 5.60 5.14 5.90 0.14", "Ga 60 (4 O) 3.06 -8.8 13.7 13.7 14.2 0.61", "O 173 (In4) 3.16 -2.26 2.43 2.27 2.56 0.56", "In 7 (5 O) 3.31 -374 -375 -372 -398 0.61", "In 59 (6 O) 3.37 -136 -87 -87 -94 0.88", "O 171 (In4) 3.55 1.54 1.79 1.72 1.84 0.26", "O 95 (In3Ga) 3.67 2.57 -2.01 -1.90 -2.11 0.65", "O 164 (In4, was In3) 3.73 3.53 3.37 3.19 3.51 0.69", "O 109 (In4) 3.78 2.54 2.54 2.47 2.57 0.24", "In 29 (6 O) 3.79 358 322 320 335 0.26", "O 75 (In3Ga) 3.79 3.07 2.92 2.72 3.09 0.18", "O 118 (In4) 3.80 -1.75 -2.03 -1.87 -2.15 0.30", "O 175 (In4) 3.81 2.95 3.25 3.12 3.36 0.04"]}, "run_times": ["r²SCAN ground state, with core levels and field gradients, in VASP, 2 runs (177 to 179 atoms): 831 to 972 s each on 16 vCPUs (AMD EPYC, Intel Xeon).", "LAK ground state, with core levels and field gradients, in VASP (179 atoms): 703 s on 16 vCPUs (AMD EPYC).", "HSE06 ground state, with core levels and field gradients, in VASP (179 atoms): 3,288 s on 16 vCPUs (AMD EPYC)."]}